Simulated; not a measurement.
{"formula": "TlInAl2Cl8", "space_group": "R-3", "property": "effective masses", "method": {"name": "r²SCAN+rVV10 without spin–orbit coupling or phonons, as the bare bands' conductivity masses, averaged over each edge's carriers at 300 K", "program": "The DFT code and BoltzTraP2 26.3.1"}, "notes": ["A carrier's mass is the harmonic mean over directions.", "The distance to the next band is the least at one k-point, among the states within 0.1 eV of the edge.", "Spin–orbit coupling on its heavy atoms can change the masses markedly.", "Coordinates of k are in the reciprocal axes of the conventional cell.", "The remaining notes are on the crystal's structure and ground state.", "Without spin–orbit coupling, the gap in r²SCAN+rVV10 of a halide of Tl or Pb is typically about 10% too narrow.", "With spin–orbit coupling a gap in r²SCAN+rVV10 is usually too narrow, so it needn't be nearer the real one than the gap without."], "caution": "Some of these results are doubtful; see the notes after them.", "values": {"electron_mass_mₑ": 1.3, "electron_masses_by_direction_mₑ": {"in the ab plane": 1.3, "along c": 1.3}, "electron_density_of_states_mass_mₑ": 2.0, "effective_density_of_conduction_states_at_300_K_per_cm3": 6.9e+19, "conduction_bottom_at": "zone-boundary point k = (0, 0, 1.5)", "distance_to_the_next_conduction_band_eV": 0.23, "hole_mass_mₑ": 4.2, "hole_masses_by_direction_mₑ": {"in the ab plane": 5.9, "along c": 2.6}, "hole_density_of_states_mass_mₑ": 5.2, "effective_density_of_valence_states_at_300_K_per_cm3": 3e+20, "valence_top_at": "Γ", "distance_to_the_next_valence_band_eV": 0.92}, "structure": {"cell": {"a": 6.667, "c": 26.36}, "sites": [["Tl", "3a", 0, 0, 0], ["In", "3b", 0, 0, 0.5], ["Al", "6c", 0, 0, 0.2602], ["Cl", "6c", 0, 0, 0.3412], ["Cl", "18f", -0.0008, 0.4112, 0.4344]], "relaxed_in": "r²SCAN+rVV10", "starting_structure": "a calculated one from the Alexandria database"}, "ground_state": {"method": "r²SCAN+rVV10", "program": "dft", "energy_above_hull_meV_per_atom": 10, "magnetic_order": "none"}, "notes_on_the_results": {"on_the_method": {"known_error": "We have no test on bands as narrow as its holes', whose masses depend strongly on the functional, and whose real carriers often hop as small polarons."}}, "run_times": {"this_property": ["r²SCAN+rVV10 single point with band energies, 5 runs (12 atoms, 32 k-points): from 6 s (bands at 35 k-points) to 18 s (bands at 320 k-points) on 16 vCPUs, summing to 56 s.", "BoltzTraP2, band interpolation and Boltzmann transport (12 atoms, 4 bands, 529 irreducible k-points): 5 s on 4 vCPUs (AMD EPYC).", "Together these used 15 vCPU-minutes."]}}